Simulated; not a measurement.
{"formula": "La2PdAg", "space_group": "Amm2", "property": "plasma frequency and Fermi velocity", "method": {"name": "r²SCAN", "program": "The DFT code and BoltzTraP2 26.3.1", "known_error": "In our tests on 28 metals, its plasma frequencies missed the measured ones by 13% in the median and were mostly too high, most of all in the magnets Fe and FeSn, at 1.7 and 2.6 times the measured."}, "notes": ["BoltzTraP2 interpolated the bands from 763 irreducible k-points. The sums over the Fermi surface are at 300 K, without spin–orbit coupling. The plasma frequency is Drude's, unscreened. All electrons are taken to have one mean free path λ, which isn't calculated. Correlations that make electrons heavier are left out."], "caution": "The crystal's structure or ground state is in some doubt; see the notes after the results.", "structure": {"cell": {"a": 4.8, "b": 4.035, "c": 11.245}, "sites": [["La", "2a", 0, 0, 0], ["La", "2b", 0.5, 0, 0.272], ["Pd", "2a", 0, 0, 0.7181], ["Ag", "2b", 0.5, 0, 0.5563]], "relaxed_in": "r²SCAN", "starting_structure": "a calculated one from the Open Quantum Materials Database"}, "values": {"plasma_frequency_eV": 3.99, "rms_fermi_velocity_1e5_m_per_s": 4.13, "resistivity_times_mean_free_path_1e-16_ohm_m2": 13.5, "lowest_plasma_frequency_eV": 3.67, "highest_plasma_frequency_eV": 4.34, "resistivity_times_mean_free_path_along_best_axis_1e-16_ohm_m2": 11.2, "resistivity_times_mean_free_path_along_worst_axis_1e-16_ohm_m2": 15.3}, "ground_state": {"method": "r²SCAN", "program": "dft", "energy_above_hull_meV_per_atom": 27, "magnetic_order": "none"}, "notes_on_the_results": {"notes": ["The plasma frequency is 4.34 eV along a, 3.92 along b and 3.67 along c, with a root mean square of 3.99. On their own k-mesh, these sums have 0.97 states per eV and atom at the Fermi level.", "The resistivity times λ is 11.2 × 10⁻¹⁶ Ω m² along a, 14.9 along b and 15.3 along c, with a harmonic mean of 13.5.", "The remaining notes are on the crystal's structure and ground state.", "Another structure of this formula, one built by analogy with a form of La₂CoAg, in space group P2_1/m, lies 20 meV per atom below the crystal."]}, "run_times": {"this_property": ["r²SCAN single point with band energies, 4 runs (4 atoms, 420 k-points): from 24 s (bands at 136 k-points) to 41 s (bands at 320 k-points) on 4 vCPUs (Intel Xeon), summing to 2.3 min.", "r²SCAN single point with band energies (4 atoms, 420 k-points, bands at 763 k-points): 16 s on 16 vCPUs (Intel Xeon).", "BoltzTraP2, band interpolation and Boltzmann transport, 3 runs (4 atoms, 4 bands): from 4 s (136 irreducible k-points) to 7 s (763 irreducible k-points) on 4 vCPUs (AMD EPYC), summing to 17 s.", "Together these used 14 vCPU-minutes."]}}